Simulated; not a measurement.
{"formula": "LaMo6Se4S4", "space_group": "P1", "property": "plasma frequency and Fermi velocity", "method": {"name": "r²SCAN", "program": "The DFT code and BoltzTraP2 26.3.1", "known_error": "In our tests on 28 metals, its plasma frequencies missed the measured ones by 13% in the median and were mostly too high, most of all in the magnets Fe and FeSn, at 1.7 and 2.6 times the measured."}, "notes": ["BoltzTraP2 interpolated the bands from 969 irreducible k-points. The sums over the Fermi surface are at 300 K, without spin–orbit coupling. The plasma frequency is Drude's, unscreened. All electrons are taken to have one mean free path λ, which isn't calculated. Correlations that make electrons heavier are left out."], "structure": {"cell": {"a": 6.68, "b": 6.694, "c": 6.743, "alpha": 90.34, "beta": 90.87, "gamma": 90.66}, "sites": [["La", "1a", 0, 0, 0], ["Mo", "1a", 0.2465, 0.5389, 0.577], ["Mo", "1a", 0.426, 0.2179, 0.441], ["Mo", "1a", 0.4502, 0.5598, 0.2389], ["Mo", "1a", 0.5684, 0.4029, 0.7585], ["Mo", "1a", 0.594, 0.7501, 0.5556], ["Mo", "1a", 0.7749, 0.4232, 0.4207], ["Se", "1a", 0.2551, 0.86, 0.3725], ["Se", "1a", 0.3908, 0.7375, 0.8774], ["Se", "1a", 0.6268, 0.2282, 0.1187], ["Se", "1a", 0.8938, 0.6112, 0.7531], ["S", "1a", 0.1351, 0.3591, 0.2638], ["S", "1a", 0.2513, 0.2265, 0.7492], ["S", "1a", 0.7443, 0.114, 0.6189], ["S", "1a", 0.7688, 0.7362, 0.2478]], "relaxed_in": "r²SCAN", "starting_structure": "a calculated one from the Materials Project"}, "values": {"plasma_frequency_eV": 1.11, "rms_fermi_velocity_1e5_m_per_s": 1.27, "resistivity_times_mean_free_path_1e-16_ohm_m2": 54.5, "lowest_plasma_frequency_eV": 0.8, "highest_plasma_frequency_eV": 1.51, "resistivity_times_mean_free_path_along_best_axis_1e-16_ohm_m2": 30.8, "resistivity_times_mean_free_path_along_worst_axis_1e-16_ohm_m2": 102}, "ground_state": {"method": "r²SCAN", "program": "dft", "energy_above_hull_meV_per_atom": 6, "magnetic_order": "none"}, "notes_on_the_results": {"notes": ["The plasma frequency is 1.51 eV at 4° from [11−1], 0.89 at 7° from [1−10] and 0.80 at 19° from [111], with a root mean square of 1.11. On their own k-mesh, these sums have 0.59 states per eV and atom at the Fermi level.", "The resistivity times λ is 30.8 × 10⁻¹⁶ Ω m² at 2° from [11−1], 78.8 at 15° from [1−10] and 102 at 16° from [011], with a harmonic mean of 54.5.", "The remaining notes are on the crystal's structure and ground state.", "The ground state's Fermi level lies about 0.2 eV below a gap of about 1.0 eV, with 1 hole between them for every 15 atoms."]}, "run_times": {"this_property": ["r²SCAN single point with band energies, 5 runs (15 atoms, 144 k-points): from 33 s (bands at 126 k-points) to 91 s (bands at 969 k-points) on 16 vCPUs (AMD EPYC), summing to 4.7 min.", "BoltzTraP2, band interpolation and Boltzmann transport, 3 runs (15 atoms, 4 bands): from 2 s (126 irreducible k-points) to 5 s (969 irreducible k-points) on 4 vCPUs (AMD EPYC), summing to 9 s.", "Together these used 75 vCPU-minutes."]}}